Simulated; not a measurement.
{"formula": "MgV2O4", "space_group": "P1", "property": "refractive index and optical absorption", "method": {"name": "r²SCAN+U by independent particles, moved to HSE06's gap, without excitons, local fields, phonons or spin–orbit coupling", "program": "dft", "known_error": "We have no test on magnets, and in our tests on 54 other crystals with direct gaps over 1.2 eV, it missed the refractive index measured below the gap by 3% on average."}, "notes": ["The onsets share the error of HSE06's gap. In our tests on seven magnetic oxides of Ti or V, HSE06's gap was 0.9 to 2.2 eV wider than the measured one.", "Coordinates of k are in the reciprocal axes of the conventional cell.", "The remaining notes are on the crystal's structure and ground state.", "In our tests on oxides, the gap in r²SCAN with a U missed measured ones by 0.5 eV on average, and was about as often too wide as too narrow.", "r²SCAN+U can choose the wrong magnetic order, or give one to a crystal that really has none.", "With a U, an order of the d orbitals can distort a crystal far more than it really does."], "caution": "Some of these results are doubtful; see the notes after them.", "values": {"refractive_index_at_long_wavelengths": 2.09, "electronic_permittivity": 4.35, "refractive_index_at_589_nm": 2.18, "refractive_index_at_589_nm_by_polarisation": {"at 52° from a": 2.11, "at 26° from b": 2.19, "at 31° from c": 2.26}, "birefringence_at_long_wavelengths": 0.099, "birefringence_at_589_nm": 0.144, "abbe_number": null, "onset_of_direct_absorption_at_1_per_μm_eV": 2.82, "onset_above_band_gap_eV": 0.26, "onset_of_direct_absorption_at_10_per_μm_eV": 3.05, "direct_absorption_at_589_nm_per_μm": 0, "efficiency_of_an_ideal_solar_cell_0.5_μm_thick_by_direct_absorption_percent": 6.2}, "structure": {"cell": {"a": 5.937, "b": 5.945, "c": 19.711, "alpha": 89.86, "beta": 81.68, "gamma": 60.37}, "sites": [["Mg", "1a", 0, 0, 0], ["Mg", "1a", 0.0033, 0.4964, 0.499], ["Mg", "1a", 0.0691, 0.213, 0.655], ["Mg", "1a", 0.2512, 0.1223, 0.3746], ["Mg", "1a", 0.5, 0.7487, 0.2492], ["Mg", "1a", 0.5031, 0.2476, 0.7499], ["Mg", "1a", 0.5666, 0.9632, 0.9061], ["Mg", "1a", 0.7505, 0.3744, 0.124], ["V", "1a", 0.0037, 0.5004, 0.9994], ["V", "1a", 0.0639, 0.7126, 0.1574], ["V", "1a", 0.25, 0.6284, 0.8766], ["V", "1a", 0.436, 0.0356, 0.0916], ["V", "1a", 0.4378, 0.537, 0.5945], ["V", "1a", 0.4981, 0.0023, 0.4995], ["V", "1a", 0.4984, 0.2494, 0.2492], ["V", "1a", 0.4979, 0.4997, 0.9993], ["V", "1a", 0.5048, 0.7543, 0.7499], ["V", "1a", 0.5651, 0.4639, 0.4062], ["V", "1a", 0.7519, 0.8762, 0.627], ["V", "1a", 0.9345, 0.786, 0.3422], ["V", "1a", 0.9366, 0.2881, 0.8438], ["V", "1a", 0.9978, 0.7527, 0.7495], ["V", "1a", 0.9994, 0.0017, 0.4999], ["V", "1a", 0.9996, 0.2483, 0.2495], ["O", "1a", 0.1048, 0.7048, 0.5614], ["O", "1a", 0.1074, 0.2032, 0.0592], ["O", "1a", 0.1253, 0.6804, 0.0588], ["O", "1a", 0.1277, 0.9516, 0.3085], ["O", "1a", 0.1293, 0.4234, 0.31], ["O", "1a", 0.129, 0.9277, 0.8103], ["O", "1a", 0.1329, 0.4563, 0.8107], ["O", "1a", 0.136, 0.1755, 0.5539], ["O", "1a", 0.3658, 0.791, 0.9393], ["O", "1a", 0.368, 0.3335, 0.9396], ["O", "1a", 0.3681, 0.8227, 0.4393], ["O", "1a", 0.3715, 0.0671, 0.1914], ["O", "1a", 0.3721, 0.296, 0.4404], ["O", "1a", 0.3766, 0.5686, 0.6926], ["O", "1a", 0.3916, 0.543, 0.1901], ["O", "1a", 0.4062, 0.0396, 0.6883], ["O", "1a", 0.6031, 0.4557, 0.8116], ["O", "1a", 0.6072, 0.9533, 0.3092], ["O", "1a", 0.6273, 0.4298, 0.3076], ["O", "1a", 0.629, 0.6744, 0.0589], ["O", "1a", 0.6291, 0.929, 0.8053], ["O", "1a", 0.6295, 0.2013, 0.0581], ["O", "1a", 0.6321, 0.1758, 0.5618], ["O", "1a", 0.6338, 0.706, 0.561], ["O", "1a", 0.8679, 0.0759, 0.1897], ["O", "1a", 0.8675, 0.8192, 0.4425], ["O", "1a", 0.8693, 0.0406, 0.6889], ["O", "1a", 0.87, 0.5453, 0.1909], ["O", "1a", 0.8717, 0.5808, 0.6899], ["O", "1a", 0.8747, 0.3197, 0.9417], ["O", "1a", 0.8912, 0.2933, 0.4399], ["O", "1a", 0.9066, 0.7893, 0.9385]], "relaxed_in": "r²SCAN+U (U = 1 eV on V)", "starting_structure": "a calculated one from the Alexandria database"}, "ground_state": {"method": "r²SCAN+U", "program": "dft", "energy_above_hull_meV_per_atom": 52, "magnetic_order": "ferrimagnetic", "kind_of_order_is_decided_in_this_method": false}, "notes_on_the_results": {"notes": ["Every transition is moved up by 1.51 eV, which makes the least direct gap 2.74 eV, as in HSE06. The band gap in HSE06 is 2.56 eV, and without a phonon or the flip of a spin nothing is absorbed between the two.", "The transition across r²SCAN+U's least direct gap, at the zone-boundary point k = (0.5, 0.5, 0), is forbidden or nearly so: its Kane energy 2|p|²/m is under 0.01 eV. No transition at that point up to 3.0 eV higher has a mean Kane energy of 1 eV.", "The polarisations' onsets lie close together: their spread, from where one reaches 1 per μm to where all do, is 0.07 eV.", "Up to 10 eV, the mean ε₂, smoothed by 0.1 eV, has peaks of 2.4 at 4.4 eV, 2.3 at 6.0 eV and 6.3 at 8.8 eV.", "The mean index rises by 0.1123 from 656 to 486 nm, for an Abbe number of 10.6, which doesn't count, since the crystal absorbs at or near those wavelengths.", "Sunlight (AM1.5G) offers 5.5 mA/cm² above the band gap of 2.56 eV, of which a film 500 nm thick on a mirror, with no reflection at its front, absorbs 3.0 by direct transitions. With only the radiative loss of a perfect absorber with that gap, a film's efficiency would be 6.2%. That is as uncertain as the absorption near the edge.", "The shift exceeds the gap that it corrects, so the strength of the absorption near the edge is uncertain. Where that absorption is strong, the index is uncertain too, even at long wavelengths. In a magnet one shift for all transitions is crude, and those within an ion's own shell, which colour many such crystals, are missing.", "The remaining notes are on the crystal's structure and ground state.", "The crystal's relaxation began in space group Cm with 56 atoms in the primitive cell, and didn't keep that symmetry.", "The crystal lies 52 meV per atom above another structure of this formula, one from the Materials Project in space group I4_1/a.", "The magnetic order is undecided, since the lowest states are too close to rank with confidence."]}, "run_times": {"this_property": ["HSE06 single point with band energies (56 atoms, 16 k-points, bands at 5 k-points, spin-polarised): 7.2 min on 32 vCPUs (Intel Xeon).", "r²SCAN+U single point with independent-particle optics (56 atoms, 96 k-points, 48-point k-mesh for the optics, 465 bands, k·p interpolation between the k-points, spin-polarised): 20 min on 16 vCPUs (Intel Xeon).", "r²SCAN+U single point with independent-particle optics (56 atoms, 96 k-points, 1 k-point for the optics, 148 empty bands, spin-polarised): 43 min on 16 vCPUs (Intel Xeon).", "Together these used 21 vCPU-hours."]}}